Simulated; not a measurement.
{"material": "amorphous As₁₆Ge₁₄Se₇₀", "family": "selector and phase-change alloys", "design": {"base": "Se", "second": "Ge", "second_percent": 14, "third": "As", "third_percent": 16, "fourth": null, "fourth_percent": 0}, "nominal_atomic_percent": {"As": 16.0, "Ge": 14.0, "Se": 70.0}, "method": "One cell of this glass, which learned potentials quenched from the melt and DFT then relaxed. One cell's values scatter about the glass's. The melts were cooled under a load, which was chosen to bring six trial glasses near their measured densities. So fast a quench leaves more disorder than a real glass has, and the composition may really crystallise or unmix. VASP then calculated the cells in r²SCAN+rVV10 at one k-point, without spin. A cell counts as relaxed if no force is over 0.15 eV/Å. A learned potential proposes how the ions follow a strain or a field, and directions in which it slides are pinned. That can leave one cell's modulus a fifth too high. The moduli are Voigt's averages, an upper bound. Neighbours are counted within 0.4 Å of the sum of their covalent radii but not across four-membered rings, and their means are over the atoms. The mean bond length averages each kind of bond's median. The formation energy is from the elements' crystals and molecules, whose runs had their own cutoff and k-meshes, with no correction. The electrons' responses are plain r²SCAN's. The spectrum is of independent electrons on a finer mesh, with the empty bands raised by HSE06's shift. Tauc's line is fitted where α is 100,000 to 400,000 per cm. The index is at 1550 nm, from that spectrum alone. The index leaves out the defects' absorption, below the Tauc gap or under 0.25 eV in r²SCAN. A nearly gapless cell's index can be a fifth from the others'.", "check_against_measurements": {"summary": "Against measurements on chalcogenide films and glasses, this method's mean error, and its root-mean-square error in a change, were: density 3% low and 4% (32 cases, and 1 with no value); Young's modulus 14% low and 20% (32 cases); index 7% high and 11% (18 cases); dielectric constant κ 4% high and 24% (8 cases, and 2 with no value); Tauc gap 22% low and 29% (27 cases). Over amorphous materials of all sorts, they were 1% high and 2% for 50 bond lengths, and 1% high and 13% for 53 coordination numbers. Between like materials the Tauc gap did no better than predicting no change. There were too few cases to judge dielectric constant κ. No formation energy or thermal conductivity was compared.", "properties": {"density": {"bar": "met", "least_change_taken_as_resolved": "10%"}, "Young's modulus": {"bar": "missed, with an error in a change of 20%, against a bar of 13% and 44% for predicting no change", "least_change_taken_as_resolved": "22%"}, "refractive index": {"bar": "missed, with an error in a change of 11%, against a bar of 3.5% and 22% for predicting no change", "least_change_taken_as_resolved": "13%"}, "mean bond length": {"bar": "missed, with an error in a change of 2.7% among films, against a bar of 2% and 22% for predicting no change", "least_change_taken_as_resolved": "4%"}, "mean coordination number": {"bar": "missed, with an error in a change of 13% (15% among films), against a bar of 10% and 69% for predicting no change", "least_change_taken_as_resolved": "17%"}}, "failed": {"Tauc gap, between like materials": "an error in a change of 29%, against a bar of 9% and 24% for predicting no change"}}, "atoms_in_the_cell": {"As": 16, "Ge": 14, "Se": 70}, "density_g_per_cm3": 4.379, "youngs_modulus_gpa": 13.047, "mean_coordination": 2.42, "mean_bond_length_angstrom": 2.398, "formation_energy_ev_per_atom": -0.087, "bulk_modulus_gpa": 12.552, "shear_modulus_gpa": 4.917, "failures": [], "structure_from_the_learned_potential": {"cubic_cell_side_angstrom": 14.381, "positions_angstrom": {"As": [[1.608, 5.853, 11.851], [10.179, 2.093, 1.339], [0.18, 7.005, 4.13], [9.76, 1.382, 7.725], [0.722, 0.457, 8.553], [12.492, 7.394, 1.35], [8.171, 5.318, 1.108], [9.647, 8.703, 11.651], [6.734, 9.639, 4.161], [12.054, 4.157, 3.549], [11.3, 10.2, 14.237], [5.149, 4.251, 8.679], [13.892, 4.886, 9.297], [10.972, 13.553, 5.478], [14.203, 11.113, 9.231], [7.72, 7.385, 6.214]], "Ge": [[9.275, 11.718, 2.854], [1.307, 13.768, 11.761], [2.54, 10.351, 12.244], [6.894, 1.085, 9.605], [7.455, 7.297, 9.216], [6.255, 2.657, 0.433], [1.37, 9.336, 6.36], [12.009, 4.024, 6.694], [1.185, 1.152, 0.502], [2.223, 13.765, 3.297], [8.178, 0.34, 12.875], [14.325, 2.875, 12.064], [3.843, 7.301, 13.75], [4.294, 11.235, 5.228]], "Se": [[14.041, 13.784, 1.036], [13.832, 3.829, 5.203], [2.885, 3.898, 7.758], [7.135, 3.58, 2.416], [4.389, 11.549, 13.274], [13.451, 13.137, 8.072], [10.434, 14.275, 12.401], [13.68, 9.502, 7.498], [8.88, 2.401, 9.731], [2.768, 0.502, 13.234], [2.879, 9.721, 10.097], [5.542, 0.44, 0.888], [10.45, 4.506, 0.916], [2.813, 11.109, 7.062], [10.432, 10.217, 4.269], [0.606, 6.379, 1.917], [8.6, 9.331, 9.542], [11.999, 8.726, 11.08], [5.943, 9.899, 12.731], [11.62, 1.348, 13.896], [4.734, 3.982, 13.588], [9.489, 6.29, 11.543], [1.47, 12.362, 1.549], [0.984, 9.366, 4.039], [5.758, 7.737, 7.615], [2.449, 1.62, 2.448], [1.97, 3.571, 11.053], [6.771, 13.747, 11.255], [9.107, 13.813, 3.99], [0.61, 13.624, 4.997], [6.809, 14.319, 7.505], [10.529, 12.268, 0.943], [1.865, 0.668, 6.412], [4.98, 2.35, 10.138], [3.885, 6.554, 11.477], [5.448, 1.445, 6.278], [0.546, 11.685, 12.582], [3.415, 6.489, 5.162], [6.504, 3.448, 6.849], [7.631, 13.763, 0.595], [8.634, 5.78, 7.798], [7.145, 6.249, 11.326], [4.342, 9.369, 3.765], [10.074, 8.36, 0.708], [8.25, 6.998, 2.896], [12.647, 4.372, 11.351], [6.767, 6.005, 4.494], [7.899, 2.683, 13.072], [9.88, 13.652, 8.886], [1.936, 8.68, 13.93], [12.059, 2.054, 8.043], [12.188, 11.772, 4.395], [12.014, 1.815, 2.859], [6.545, 11.253, 5.952], [7.158, 10.926, 2.184], [4.405, 13.279, 4.01], [3.485, 5.325, 0.708], [11.961, 10.948, 10.21], [2.239, 7.203, 7.089], [12.173, 7.362, 3.746], [2.458, 13.599, 9.7], [10.205, 4.178, 5.177], [0.618, 6.933, 9.925], [12.111, 5.944, 8.101], [13.69, 0.663, 11.427], [0.08, 3.185, 0.034], [10.048, 12.069, 7.13], [3.043, 4.135, 5.467], [5.859, 8.319, 0.086], [13.328, 9.637, 1.047]]}}, "structure_relaxed_by_dft": {"cubic_cell_side_angstrom": 14.32, "positions_angstrom": {"As": [[1.572, 5.95, 11.787], [10.144, 1.954, 1.368], [0.188, 6.916, 4.159], [9.732, 1.399, 7.703], [0.865, 0.381, 8.553], [12.453, 7.353, 1.361], [8.034, 5.152, 1.052], [9.57, 8.802, 11.641], [6.688, 9.535, 4.156], [12.06, 4.101, 3.468], [11.274, 10.162, 14.196], [5.091, 4.195, 8.758], [13.879, 4.963, 9.2], [10.952, 13.601, 5.4], [14.094, 11.104, 9.169], [7.709, 7.237, 6.156]], "Ge": [[9.242, 11.687, 2.849], [1.27, 13.658, 11.754], [2.572, 10.343, 12.441], [6.847, 1.015, 9.556], [7.426, 7.224, 9.198], [6.195, 2.551, 0.248], [1.312, 9.299, 6.347], [11.999, 4.014, 6.627], [1.144, 1.215, 0.496], [2.232, 13.77, 3.27], [8.196, 0.252, 12.745], [14.27, 2.908, 11.967], [3.929, 7.274, 13.739], [4.252, 11.208, 5.223]], "Se": [[13.968, 13.753, 1.022], [13.832, 3.725, 5.166], [2.835, 3.892, 7.727], [6.954, 3.431, 2.312], [4.41, 11.575, 13.399], [13.438, 13.147, 8.005], [10.461, 14.14, 12.278], [13.545, 9.485, 7.47], [8.798, 2.382, 9.71], [2.706, 0.6, 13.111], [3.03, 9.696, 10.27], [5.475, 0.326, 0.593], [10.365, 4.39, 1.036], [2.74, 11.089, 7.038], [10.495, 10.23, 4.229], [0.642, 6.282, 1.96], [8.375, 9.357, 9.599], [11.89, 8.698, 10.896], [5.958, 9.955, 12.738], [11.551, 1.341, 13.773], [4.558, 3.822, 13.407], [9.392, 6.363, 11.639], [1.482, 12.349, 1.535], [0.917, 9.347, 4.046], [5.737, 7.573, 7.56], [2.438, 1.69, 2.423], [1.979, 3.687, 10.96], [6.808, 13.55, 11.129], [9.034, 13.792, 3.972], [0.594, 13.638, 4.976], [6.819, 14.267, 7.407], [10.459, 12.248, 0.913], [1.86, 0.733, 6.365], [4.866, 2.157, 10.072], [3.829, 6.766, 11.36], [5.421, 1.503, 6.255], [0.515, 11.584, 12.624], [3.362, 6.511, 5.146], [6.474, 3.488, 6.91], [7.61, 13.621, 0.514], [8.733, 5.783, 7.83], [7.068, 6.185, 11.311], [4.275, 9.337, 3.755], [10.061, 8.358, 0.82], [7.942, 6.878, 2.775], [12.609, 4.424, 11.255], [6.716, 5.784, 4.499], [7.935, 2.604, 12.925], [9.961, 13.609, 8.849], [1.986, 8.611, 14.023], [11.998, 2.166, 8.128], [12.201, 11.841, 4.314], [12.039, 1.739, 2.846], [6.499, 11.155, 5.959], [7.111, 10.88, 2.208], [4.409, 13.266, 4.027], [3.479, 5.25, 0.646], [11.895, 10.992, 10.232], [2.197, 7.175, 7.123], [12.109, 7.221, 3.77], [2.451, 13.223, 9.726], [10.19, 4.147, 5.121], [0.582, 7.045, 9.86], [12.173, 6.016, 7.917], [13.645, 0.676, 11.288], [0.053, 3.255, 14.31], [10.039, 12.071, 7.05], [3.076, 4.147, 5.444], [5.945, 8.303, 0.11], [13.296, 9.607, 1.091]]}}, "run_times": ["melt and quench on a learned NEP in LAMMPS, and an anneal on PET-MAD-S 1.6, 6 runs (100 atoms): 870 to 1,240 s each on 4 vCPUs (AMD EPYC).", "r²SCAN+rVV10 relaxation in VASP, 6 runs (100 atoms): 458 to 1,312 s each on 16 vCPUs (AMD EPYC, Intel Xeon).", "r²SCAN response to a field in VASP, with no result, 2 runs: 121 to 129 s each on 16 vCPUs (AMD EPYC).", "r²SCAN+rVV10 elastic constants in VASP, 6 runs (100 atoms): 736 to 1,280 s each on 16 vCPUs (AMD EPYC, Intel Xeon).", "HSE06 levels in VASP, 4 runs (100 atoms): 196 to 381 s each on 16 vCPUs (AMD EPYC).", "r²SCAN optical spectrum in VASP, 4 runs (100 atoms): 549 to 1,027 s each on 16 vCPUs (AMD EPYC).", "r²SCAN response to a field in VASP, 2 runs (100 atoms): 1,829 to 2,006 s each on 16 vCPUs (AMD EPYC).", "r²SCAN+rVV10 force constants in VASP, 2 runs (100 atoms): 500 to 555 s each on 16 vCPUs (AMD EPYC)."]}